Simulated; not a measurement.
{"formula": "Mo2Cr21C6", "space_group": "Fm-3m", "property": "electric field gradients and quadrupole couplings", "method": {"name": "r²SCAN", "program": "dft", "known_error": "In our tests on 74 crystals, none a known magnet or with a U, 83 quadrupole couplings lay typically 10% from the measured ones, but small ones can be far off, and in four salts with nearly degenerate d orbitals Fe's Mössbauer splittings were mostly 1.6 to 3 times too large."}, "notes": ["The gradients are for atoms at rest. Vzz is the tensor's principal value of largest size. A coupling is the size of eQVzz/h, for the isotope's tabulated quadrupole moment Q (Stone, IAEA, INDC(NDS)-0833, 2021). A site's number counts its element's sites in the structure's order.", "The remaining notes are on the crystal's structure and ground state.", "r²SCAN puts the magnetic metals Cr, Fe and Co too low in energy beside many of their compounds, so one that has been made can seem unstable, most of all where that element is among its competing phases.", "r²SCAN can give a metal moments that are too large, or that the real one lacks, and can choose the wrong order."], "caution": "Some of these results are doubtful; see the notes after them.", "values": {"sites": {"Mo": {"Vzz_1e21_V_per_m2": -0.6, "asymmetry": 0.78, "isotope": "95Mo", "quadrupole_coupling_size_MHz": 0.319, "highest_NQR_line_MHz": 0.088}, "Cr1": {"Vzz_1e21_V_per_m2": -0.67, "asymmetry": 0.6, "Vzz_axis": "towards a neighbouring Cr", "isotope": "53Cr", "quadrupole_coupling_size_MHz": 2.45, "highest_NQR_line_MHz": 1.29}, "Cr2": {"Vzz_1e21_V_per_m2": 1.99, "asymmetry": 0.11, "isotope": "53Cr", "quadrupole_coupling_size_MHz": 7.21, "highest_NQR_line_MHz": 3.61}, "Cr3": {"Vzz_1e21_V_per_m2": -1.5, "asymmetry": 0.51, "isotope": "53Cr", "quadrupole_coupling_size_MHz": 5.44, "highest_NQR_line_MHz": 2.84}, "C": {"Vzz_1e21_V_per_m2": 0.49, "asymmetry": 0.23}}}, "structure": {"cell": {"a": 10.709}, "sites": [["Mo", "8c", 0.25, 0.25, 0.25], ["Cr", "4a", 0, 0, 0], ["Cr", "32f", 0.384, 0.384, 0.384], ["Cr", "48h", 0, 0.1703, 0.1703], ["C", "24e", 0.2732, 0, 0]], "relaxed_in": "r²SCAN", "starting_structure": "a calculated one from the Materials Project"}, "ground_state": {"method": "r²SCAN", "program": "dft", "energy_above_hull_meV_per_atom": 111, "magnetic_order": "ferrimagnetic", "kind_of_order_is_decided_in_this_method": false}, "notes_on_the_results": {"notes": ["By Löwdin's projections, Cr1's d orbitals hold 5.03 electrons, and dxy + dx²−y² − (dxz + dyz)/2 − dz² is −0.03, with z along the axis of Vzz; Cr2's d orbitals hold 5.11 electrons, and dxy + dx²−y² − (dxz + dyz)/2 − dz² is −0.12, with z along the axis of Vzz; Cr3's d orbitals hold 5.08 electrons, and dxy + dx²−y² − (dxz + dyz)/2 − dz² is −0.12, with z along the axis of Vzz. These counts move charge from anions to cations, so they compare only between sites with like neighbours, and to about 0.03 electron. A positive imbalance makes Vzz more positive, but uneven p orbitals, which aren't counted, often outweigh it.", "The structure's symmetry would allow no gradient at Cr1, but the magnetic order, or a distortion too slight to be shown, breaks that symmetry.", "At Mo and C, a coarser mesh of k-points may change the gradient by up to a quarter, or by 0.04 × 10²¹ V/m² where it is small.", "The gradients are those of the magnetic state, whose order, uneven filling of the orbitals or slight distortion can give a site a gradient or an asymmetry that the structure's symmetry forbids. Where it makes a site's atoms differ, the largest is given. Vzz runs from +1.19 to +1.99 at Cr2, from −1.50 to +0.95 at Cr3 and from +0.44 to +0.49 at C. An NQR line leaves out the hyperfine field of that order, which would split it.", "The remaining notes are on the crystal's structure and ground state.", "The magnetic order is undecided, since the lowest states are too close to rank with confidence.", "In its magnetic order, a distortion strains the crystal by up to 0.2% and shifts atoms by up to 0.05 Å, which is averaged out in the structure that is given."]}, "run_times": {"this_property": ["r²SCAN single point with electric field gradients, 2 runs (29 atoms, spin-polarised): 11 min (6×6×6 k-mesh) and 33 min (7×7×7 k-mesh) on 16 vCPUs (AMD EPYC).", "r²SCAN single point (29 atoms, 7×7×7 k-mesh, spin-polarised): 40 min on 16 vCPUs (AMD EPYC).", "Together these used 22 vCPU-hours."]}}